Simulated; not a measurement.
{"formula": "KCa2NpO6", "space_group": "R3", "property": "orbital make-up of the electronic states", "method": {"name": "r²SCAN, with Löwdin's projections of the states", "program": "our DFT code", "known_error": "In our tests on 61 crystals, our DFT code and VASP agreed within 0.05 eV on a centre and 1 point on a share nine times in ten, but another choice of orbitals often changes a share by 10 to 60% of itself, and typically moves a centre by 0.1 eV, or by 0.3 for an early metal's d and 0.7 for a metal's p."}, "notes": ["Our DFT code projects the states on free atoms' orbitals, made orthogonal by Löwdin's method, and our own script averages over energy, so counts and shares are approximate.", "A shell's centre is the mean energy of the middle 80% of its filled states, over all its element's atoms, and its marks are the means around their 10% and 90% points. Its count includes its share of the bonds, so a formally empty shell has one too.", "What a shell has below the lowest energy that is counted, as in the 2s bands of N, O and F, is left out, so its count can be short.", "Energies are from the valence-band top, and states are counted down to −12 eV, or −17 for K 3p. A shell may have gaps between its marks, so its centre is a mean and needn't be a level. Weight in a distant band can pull a mark far out, and the centre too.", "In reality the 5f states of Np are much changed by spin–orbit coupling and by correlation, which are left out, so their figures are only a rough guide.", "The shares of the highest filled and the lowest empty state are means over any states that are degenerate with them. Those within 0.3 eV can differ, since a flatter band nearby can outweigh that state.", "The rest of the states lies in shells that aren't named, such as most elements' outer s, or in no orbital, as between the atoms. Most metals' empty p shells aren't projected on, so their neighbours' counts and shares take in part of that weight.", "The empty d shell of Ca is projected on for the shares, and not for the counts.", "The d shells of Ca and Np are wide enough to take in part of the neighbours' states, so their weight in the filled states can be too high.", "The remaining notes are on the crystal's structure and ground state.", "Where empty 5f levels set the gap, that in r²SCAN can be far narrower than a hybrid functional's, and we haven't tested it against measurement.", "With spin–orbit coupling a gap in r²SCAN is usually too narrow, so it needn't be nearer the real one than the gap without."], "structure": {"cell": {"a": 5.909, "c": 15.713}, "sites": [["K", "3a", 0, 0, 0], ["Ca", "3a", 0, 0, 0.2128], ["Ca", "3a", 0, 0, 0.7326], ["Np", "3a", 0, 0, 0.5274], ["O", "9b", 0.0389, 0.3637, 0.1289], ["O", "9b", 0.095, 0.7088, 0.2749]], "relaxed_in": "r²SCAN", "starting_structure": "a calculated one from the Alexandria database"}, "values": {"filled_shells": {"K 3p": {"electrons_per_atom": 6.0, "centre_eV": -11.34, "lower_mark_eV": -11.5, "upper_mark_eV": -11.3}, "Np 6d": {"electrons_per_atom": 1.8, "centre_eV": -2.98, "lower_mark_eV": -3.3, "upper_mark_eV": -2.3}, "Np 5f": {"electrons_per_atom": 3.5, "centre_eV": -1.75, "lower_mark_eV": -2.5, "upper_mark_eV": -0.3}, "O 2p": {"electrons_per_atom": 4.8, "centre_eV": -1.66, "lower_mark_eV": -3.1, "upper_mark_eV": -0.3}}, "shares_within_0.3_eV_of_the_valence_band_top_percent": {"O 2p": 81, "Np 5f": 9, "Ca 3d": 2, "the rest": 8}, "shares_within_0.3_eV_of_the_conduction_band_bottom_percent": {"Np 5f": 97, "O 2p": 3}, "shares_of_the_highest_filled_state_percent": {"O 2p": 84, "Np 5f": 8, "the rest": 8}, "shares_of_the_lowest_empty_state_percent": {"Np 5f": 97, "O 2p": 2}}, "ground_state": {"method": "r²SCAN", "program": "our DFT code", "energy_above_hull_meV_per_atom": 72, "magnetic_order": "none"}, "notes_on_the_results": {"notes": ["The highest energy at which K 3p holds most of the states is −11.21 eV, and the next band begins 7.80 eV above that."]}, "run_times": {"this_property": ["Our DFT code, r²SCAN single point with density of states, 2 runs (10 atoms, 5×5×5 k-mesh, 12×12×12 k-mesh for the density of states): 43 to 44 s each on 16 vCPUs (Intel Xeon).", "Of these, the runs added for the analysis of the shells (methods run: r²SCAN) used 12 vCPU-minutes.", "Of these, the runs added for the analysis of the band edges (methods run: r²SCAN) used 11 vCPU-minutes.", "A calculation may also rest on runs that weren't added for it."]}}